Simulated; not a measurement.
{"formula": "C", "crystal": "diamond", "space_group": "Fd-3m", "property": "how much a point defect lowers the lattice thermal conductivity", "of": {"defect": "Ru on C's site", "site": "8a (0.125, 0.125, 0.125)", "charge": 0, "unpaired_electrons": 0, "guest's_distance_from_that_site_in_r²SCAN_Å": 0.0, "masses_amu": {"Ru": 101.1, "C": 12.0}, "1e20_per_cm3_as_percent_of_the_atoms": 0.056}, "series": ["Defects on C's site in diamond, at a charge of 0, as scatterers of heat", "Ru on C's site in diamond, at each charge, as a scatterer of heat", "Ru on C's site in different crystals, at a charge of 0, as a scatterer of heat"], "method": {"programs": "VASP 6.6.1 for the forces, phono3py 4.13 for three-phonon scattering and the Boltzmann equation, FourPhonon 1.3 for four-phonon scattering, and our own scripts for the sum over the three lowest branches, isotope scattering (by Tamura's formula), relaxations, force constants and T-matrix", "steps": ["The defect's spin and starting structure were taken from a separate search of ours in VASP, among several structures. By that search's energies in r²SCAN, set against HSE06's band edges, this is its stable charge for Fermi levels from 0.35 to 4.97 eV above the valence-band top, in a gap of 5.3 eV.", "It was relaxed in r²SCAN in supercells of 64 and 216 sites, and from r²SCAN's structure in HSE06 and in PBEsol in 64, each at that method's own lattice constants. Since one k-point can distort a defect in the small supercell, r²SCAN relaxed it there with 4 symmetric ones, and the force that one alone then leaves was taken out of the other two methods' relaxations. Its distances and stretching constants are given for the large supercell in r²SCAN, and for the small one in the other two.", "In each of those, force constants were calculated for the guest and its first neighbours, and for any far-moved or spin-bearing atoms and their neighbours, by moves of ±0.02 Å, with symmetry used for equivalent atoms. In r²SCAN's small supercell that was done for the nearest 17 atoms, out to about the second neighbours, and every method takes the outer ones' part from there. HSE06 and PBEsol take the change from the small supercell to the large one from r²SCAN. Further out, to about 7 Å, the change in the force constants comes from the defect's strain and the pure crystal's third-order constants.", "Each phonon's rate of scattering is the T-matrix's, which holds to all orders for one defect in an endless crystal (after Mingo and others, 2010). It's averaged over the defect's orientations, multiplied by the concentration, and added to the phonon's other rates. A rate that is given for a frequency is a weighted mean over the phonons within about 12% of it, each scaled to it as the fourth power (or within about 20% and as the square, for the pure crystal's). So near a sharp resonance it can be far from the rate at that very frequency. Mass and bonds interfere, so their separate parts don't add up to the whole. A resonance here is a frequency at which one scattering channel's phase shift rises through an odd multiple of π/2, where that channel scatters as strongly as it can. It may be sharp or very broad, and is counted only if the shift goes on by at least 0.1π before it falls back. The shifts are found with the crystal's spectrum smoothed over about 0.2% of its highest frequency, so a resonance that needs a sharper feature of that spectrum, such as a flat band's edge, isn't counted. In 200 tests on coarser grids of frequencies and wavevectors, 96% gave the same result within 3%. In the others the lowest resonance moved by up to 60%, or was found on only one grid.", "The pure crystal was relaxed in each method, at 0 K and with no thermal expansion. HSE06's was relaxed in r²SCAN with the hybrid's change in the forces and stress added, as found in a supercell of 64 atoms.", "Its harmonic force constants come from moving each atom by ±0.02 Å, in r²SCAN in a supercell of 216 atoms. HSE06's and PBEsol's are those, plus the method's own difference from r²SCAN in 64 atoms. Each supercell has one k-point, away from Γ, and a cutoff of 420 eV.", "Its third- and fourth-order constants were fitted to the forces in small, randomly shaken supercells, in r²SCAN and in PBEsol. HSE06 has no fit of its own. It takes r²SCAN's, with the third order multiplied by 1.06, the ratio of the two methods' cubic forces in one shaken supercell.", "The conductivity is the lattice's alone, with three-phonon, four-phonon and natural isotope scattering, and is a mean over directions unless one is named. Relaxation times were summed over a mesh of 29,791 wavevectors, except in the three lowest branches, which our own script summed over 6,000 distinct ones that crowd towards Γ. There the three- and four-phonon rates are interpolated, with the three-phonon ones near Γ calculated on meshes two and four times as fine. For longer waves than were calculated, both are taken to fall as the square of the frequency. What the full solution of the Boltzmann equation adds to the relaxation times' result was taken from a mesh of 9,261 wavevectors, and the tunnelling between branches was added."], "known_error": "This method missed our pass mark against measurements at 300 K. For 11 impurities that give few free carriers, r²SCAN's added thermal resistivity is typically off by a factor of 1.6, either way, where the mark was 1.5. The worst three are off by 2.5 to 3, and the conductivity itself typically by 22%. Of 21 pairs of their samples that differ clearly, 15 are in the right order. A twelfth impurity gave no result. The change in the force constants is cut off beyond the nearest atoms, in every method alike. Against r²SCAN's own forces for a frozen sound wave, on ten dopants, that put the bonds' part of the scattering off by about 10% in the middle of the acoustic band, and by a typical factor of 1.5 (2.7 at worst) at the lowest frequencies tested, either way. Against published calculations of 12 defects, r²SCAN's added resistivity is within 40% for nine. For three shallow dopants it's about two to four times smaller than theirs, which we haven't explained."}, "results": {"r²SCAN": {"mean_conductivity_at_300_K_W_per_m_K": {"pure": 2250, "1e17 per cm³": 2220, "1e18 per cm³": 2080, "1e19 per cm³": 1470, "1e20 per cm³": 518, "1e21 per cm³": 128}, "defects_per_cm3_that_lower_it_by": {"a tenth": 1.4e+18, "half": 2.2e+19}, "with_1e20_defects_per_cm3": {"fall_at_300_K_percent": 77, "added_thermal_resistivity_at_300_K_m_K_per_kW": 1.5, "conductivity_at_300_K_with_part_of_the_scattering_W_per_m_K": {"the change of mass alone": 527, "the change of the bonds alone": 931}, "other_conductivities_W_per_m_K": {"at 200 K": {"pure": 4770, "with_defects": 679}, "at 400 K": {"pure": 1540, "with_defects": 483}, "at 600 K": {"pure": 964, "with_defects": 427}, "with boundaries that limit free paths to 20 nm, at 300 K": {"pure": 77.9, "with_defects": 63.4}, "with boundaries that limit free paths to 100 nm, at 300 K": {"pure": 314, "with_defects": 175}, "with boundaries that limit free paths to 1000 nm, at 300 K": {"pure": 1220, "with_defects": 334}}, "below_which_half_of_the_heat_is_carried_by_relaxation_times_at_300_K": {"frequency_THz": {"pure": 14}, "free_path_nm": {"pure": 500}}, "mean_scattering_rates_of_phonons_at_300_K_per_ns": {"4 THz": {"by_the_defects": 6.2, "by_their_mass_alone": 3.8, "by_their_bonds_alone": 0.13, "in_the_pure_crystal": 4.3}, "6 THz": {"by_the_defects": 570, "by_their_mass_alone": 50, "by_their_bonds_alone": 0.7, "in_the_pure_crystal": 8.7}, "8 THz": {"by_the_defects": 160, "by_their_mass_alone": 750, "by_their_bonds_alone": 2.5, "in_the_pure_crystal": 13}, "12 THz": {"by_the_defects": 51, "by_their_mass_alone": 130, "by_their_bonds_alone": 27, "in_the_pure_crystal": 19}, "16 THz": {"by_the_defects": 93, "by_their_mass_alone": 63, "by_their_bonds_alone": 170, "in_the_pure_crystal": 21}, "24 THz": {"by_the_defects": 110, "by_their_mass_alone": 76, "by_their_bonds_alone": 94, "in_the_pure_crystal": 40}}}, "lowest_resonance": {"frequency_THz": 6.5}, "the_guest's_neighbours": [{"to": "4 C", "distance_Å": 1.82, "stretching_constant_eV_per_Å2": 30.6}], "C's_neighbours_in_the_pure_crystal": [{"to": "4 C", "distance_Å": 1.54, "stretching_constant_eV_per_Å2": 13.8}], "principal_stiffnesses_against_moving_that_atom_alone_eV_per_Å2": {"Ru": [48.5, 48.5, 48.5], "C in the pure crystal": [46.2, 46.2, 46.2]}}, "HSE06": {"mean_conductivity_at_300_K_W_per_m_K": {"pure": 2510, "1e17 per cm³": 2480, "1e18 per cm³": 2310, "1e19 per cm³": 1620, "1e20 per cm³": 563, "1e21 per cm³": 138}, "defects_per_cm3_that_lower_it_by": {"a tenth": 1.3e+18, "half": 2.1e+19}, "with_1e20_defects_per_cm3": {"fall_at_300_K_percent": 78, "added_thermal_resistivity_at_300_K_m_K_per_kW": 1.4, "conductivity_at_300_K_with_part_of_the_scattering_W_per_m_K": {"the change of mass alone": 565, "the change of the bonds alone": 1040}, "other_conductivities_W_per_m_K": {"at 200 K": {"pure": 5440, "with_defects": 736}, "at 400 K": {"pure": 1700, "with_defects": 525}, "at 600 K": {"pure": 1060, "with_defects": 467}, "with boundaries that limit free paths to 20 nm, at 300 K": {"pure": 79.3, "with_defects": 65.0}, "with boundaries that limit free paths to 100 nm, at 300 K": {"pure": 323, "with_defects": 181}, "with boundaries that limit free paths to 1000 nm, at 300 K": {"pure": 1300, "with_defects": 353}}, "below_which_half_of_the_heat_is_carried_by_relaxation_times_at_300_K": {"frequency_THz": {"pure": 14}, "free_path_nm": {"pure": 580}}, "mean_scattering_rates_of_phonons_at_300_K_per_ns": {"4 THz": {"by_the_defects": 6.2, "by_their_mass_alone": 3.6, "by_their_bonds_alone": 0.14, "in_the_pure_crystal": 3.3}, "6 THz": {"by_the_defects": 690, "by_their_mass_alone": 44, "by_their_bonds_alone": 0.73, "in_the_pure_crystal": 6.9}, "8 THz": {"by_the_defects": 130, "by_their_mass_alone": 680, "by_their_bonds_alone": 2.6, "in_the_pure_crystal": 11}, "12 THz": {"by_the_defects": 49, "by_their_mass_alone": 140, "by_their_bonds_alone": 30, "in_the_pure_crystal": 17}, "16 THz": {"by_the_defects": 92, "by_their_mass_alone": 65, "by_their_bonds_alone": 170, "in_the_pure_crystal": 19}, "24 THz": {"by_the_defects": 110, "by_their_mass_alone": 75, "by_their_bonds_alone": 98, "in_the_pure_crystal": 38}}}, "lowest_resonance": {"frequency_THz": 6.4}, "the_guest's_neighbours": [{"to": "4 C", "distance_Å": 1.8, "stretching_constant_eV_per_Å2": 32.7}], "C's_neighbours_in_the_pure_crystal": [{"to": "4 C", "distance_Å": 1.53, "stretching_constant_eV_per_Å2": 15.6}], "principal_stiffnesses_against_moving_that_atom_alone_eV_per_Å2": {"Ru": [48.7, 48.7, 48.7], "C in the pure crystal": [48.9, 48.9, 48.9]}}, "PBEsol": {"mean_conductivity_at_300_K_W_per_m_K": {"pure": 2220, "1e17 per cm³": 2200, "1e18 per cm³": 2050, "1e19 per cm³": 1470, "1e20 per cm³": 523, "1e21 per cm³": 127}, "defects_per_cm3_that_lower_it_by": {"a tenth": 1.5e+18, "half": 2.3e+19}, "with_1e20_defects_per_cm3": {"fall_at_300_K_percent": 76, "added_thermal_resistivity_at_300_K_m_K_per_kW": 1.5, "conductivity_at_300_K_with_part_of_the_scattering_W_per_m_K": {"the change of mass alone": 527, "the change of the bonds alone": 922}, "other_conductivities_W_per_m_K": {"at 200 K": {"pure": 4770, "with_defects": 684}, "at 400 K": {"pure": 1510, "with_defects": 485}, "at 600 K": {"pure": 934, "with_defects": 425}, "with boundaries that limit free paths to 20 nm, at 300 K": {"pure": 79.5, "with_defects": 64.9}, "with boundaries that limit free paths to 100 nm, at 300 K": {"pure": 319, "with_defects": 179}, "with boundaries that limit free paths to 1000 nm, at 300 K": {"pure": 1210, "with_defects": 341}}, "below_which_half_of_the_heat_is_carried_by_relaxation_times_at_300_K": {"frequency_THz": {"pure": 14}, "free_path_nm": {"pure": 490}}, "mean_scattering_rates_of_phonons_at_300_K_per_ns": {"4 THz": {"by_the_defects": 7.5, "by_their_mass_alone": 4.2, "by_their_bonds_alone": 0.16, "in_the_pure_crystal": 4.1}, "6 THz": {"by_the_defects": 940, "by_their_mass_alone": 57, "by_their_bonds_alone": 0.83, "in_the_pure_crystal": 8.2}, "8 THz": {"by_the_defects": 100, "by_their_mass_alone": 780, "by_their_bonds_alone": 2.9, "in_the_pure_crystal": 13}, "12 THz": {"by_the_defects": 48, "by_their_mass_alone": 120, "by_their_bonds_alone": 45, "in_the_pure_crystal": 19}, "16 THz": {"by_the_defects": 100, "by_their_mass_alone": 62, "by_their_bonds_alone": 150, "in_the_pure_crystal": 22}, "24 THz": {"by_the_defects": 100, "by_their_mass_alone": 79, "by_their_bonds_alone": 86, "in_the_pure_crystal": 42}}}, "lowest_resonance": {"frequency_THz": 6.2}, "the_guest's_neighbours": [{"to": "4 C", "distance_Å": 1.81, "stretching_constant_eV_per_Å2": 31.0}], "C's_neighbours_in_the_pure_crystal": [{"to": "4 C", "distance_Å": 1.54, "stretching_constant_eV_per_Å2": 14.2}], "principal_stiffnesses_against_moving_that_atom_alone_eV_per_Å2": {"Ru": [46.5, 46.5, 46.5], "C in the pure crystal": [45.1, 45.1, 45.1]}}}, "agreement": "At 300 K, 1e20 of these defects per cm³ lower the mean conductivity by 77% in r²SCAN, 78% in HSE06 and 76% in PBEsol. So the methods agree closely on the added resistivity, whose largest value is 1.08 times the smallest. Beside that of the C that it replaces, the guest's mean stiffness is 5% higher in r²SCAN, the same in HSE06 and 3% higher in PBEsol. In every method the change of mass alone scatters more than that of the bonds. The lowest resonance is at 6.5 THz in r²SCAN, 6.4 THz in HSE06 and 6.2 THz in PBEsol.", "structure": {"host": {"cell_in_Å": {"r²SCAN": {"a": 3.561}, "HSE06": {"a": 3.543}, "PBEsol": {"a": 3.555}}, "sites_in_r²SCAN": [["C", "8a", 0.125, 0.125, 0.125]], "origin_choice": 2, "starting_structure": "a measured one from the Crystallography Open Database"}, "the_guest's_place_in_r²SCAN_as_fractions_of_the_cell": [0.125, 0.125, 0.125], "nearby_atoms_in_r²SCAN_in_Å_from_the_guest_with_x_along_a_and_y_in_the_plane_of_a_and_b": [["Ru", 0.0, 0.0, 0.0], ["C", 1.05, -1.05, 1.05], ["C", 1.05, 1.05, -1.05], ["C", -1.05, 1.05, 1.05], ["C", -1.05, -1.05, -1.05], ["C", -0.02, 1.83, 1.83], ["C", -0.02, -1.82, -1.82], ["C", -1.83, -1.82, -0.02], ["C", -1.83, 0.02, 1.83], ["C", 1.82, 1.83, -0.02], ["C", 1.82, 0.02, -1.82], ["C", 0.02, 1.83, -1.82], ["C", -1.83, -0.02, -1.82], ["C", -1.83, 1.83, 0.02], ["C", 0.02, -1.82, 1.83], ["C", 1.82, -1.82, 0.02], ["C", 1.82, -0.02, 1.83]]}, "notes": {"on all the methods": ["These values are for this defect alone, spread at random, with no clusters or precipitates. The higher concentrations may be far more than the crystal can dissolve.", "Spin–orbit coupling is left out.", "In r²SCAN, the added resistivity at 1e20 per cm³ changes by 1.1% without the finest mesh of wavevectors, by relaxation times, and by 0.32% if the second neighbours' own force constants come from the strain alone.", "In the small supercell, one k-point leaves a force of up to 0.26 eV/Å in r²SCAN on the structure that was relaxed with several. So the defect feels its periodic images strongly there, and the other methods' differences from r²SCAN are less sure.", "The pure crystal's own force constants and scattering rates were calculated once beforehand, in 65 core-hours, which the runs below leave out."]}, "run_times": ["r²SCAN relaxation in VASP (64 atoms): 101 s on 32 vCPUs (AMD EPYC).", "r²SCAN relaxation in VASP, 2 runs (64 to 216 atoms): 22 to 613 s each on 16 vCPUs (AMD EPYC, Intel Xeon).", "r²SCAN force constants in VASP, 2 runs (64 to 216 atoms): 278 to 2,017 s each on 16 vCPUs (AMD EPYC, Intel Xeon).", "the change in the force constants, and the supercell's stability, 4 runs: 1 to 2 s each on 4 vCPUs (AMD EPYC).", "the change in the force constants, matched between the supercells, 3 runs: 1 s each on 4 vCPUs (Intel Xeon).", "the T-matrix, and the Boltzmann equation in phono3py, 3 runs: 320 to 453 s each on 16 vCPUs (AMD EPYC, Intel Xeon).", "the scattering's phase shifts, for any resonances, 3 runs: 75 to 111 s each on 16 vCPUs (AMD EPYC, Intel Xeon).", "HSE06 relaxation in VASP (64 atoms): 214 s on 16 vCPUs (AMD EPYC).", "HSE06 force constants in VASP (64 atoms): 769 s on 16 vCPUs (Intel Xeon).", "PBEsol relaxation in VASP (64 atoms): 44 s on 16 vCPUs (AMD EPYC).", "PBEsol force constants in VASP (64 atoms): 96 s on 16 vCPUs (AMD EPYC)."]}